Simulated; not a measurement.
{"series": "Core levels after a step on several surfaces: first W(NtBu)₂(NMe₂)₂ binds at X–H and loses NMe₂ as HNMe₂; and in this step the grafted group loses NMe₂ as HNMe₂ to another X–H", "what_changes": "the surface", "about": "These values are gathered from the members' own records, and the series may have further members that aren't given here. A pair of members is compared in the methods that have both. The methods disagree on it if two put it in opposite orders, each by more than any stated margin, and it's otherwise too close to tell if one is within that margin. Signs are counted likewise. A percentage is null where the mean size is within the margin. Agreement between methods doesn't show that they're right.", "quantities": [{"quantity": "W 4f7/2 binding energy from the clean face's vacuum level, in eV", "methods_and_checks": ["Plane-wave PAW DFT in VASP 6.6.1, as the difference of total energies with and without a core hole, corrected on a surface for the hole's periodic images. Each functional takes the same structure, which r²SCAN+rVV10 in our DFT code relaxed, mostly from a learned potential's proposal. Each element's binding energies are tied to one measured line, so the functionals' agreement on their size shows little, and it's their changes between members that test them. The runs have a frozen core, and on our test molecules r²SCAN's 2p shifts of Al, Si, P and S were on average 6 to 7% larger than all-electron PySCF's, by up to 0.6 eV, and some metals' were off by as large a share or more. A small shift whose initial- and final-state parts nearly cancel can be off by a larger one. A member with unlike atoms of an element gives the sort that its note names. Unless the quantity names an element, that atom can be of another element from one member to the next, as the one that binds comes first. Outside metals each face has its own zero, its vacuum level, so a change of binding energy between faces includes that of their potentials, and spectra wouldn't show it as it stands. Members can differ in their site and coverage, and their own records have the known errors."], "members": [{"member": "amorphous InGaZnO₄ with 6.9 OH per nm²", "note": "4f7/2 of W in C8H18N2W, bonded to 2 N, and to 2 O of the surface; its sort is unchecked against measurements", "r²SCAN": 38.62, "HSE06": 38.88, "PBEsol": 38.21}, {"member": "amorphous SiO₂ with 4.1 OH per nm²", "note": "4f7/2 of W in C8H18N2W, bonded to 2 N, and to 2 O of the surface; its sort is unchecked against measurements", "r²SCAN": 39.59, "HSE06": 39.77, "PBEsol": 39.25}], "agreement": {"margin": 0.1, "all methods": {"on_each_member's_sign": {"agree": 2, "disagree": 0}, "on_each_pair's_order": {"agree": 1, "disagree": 0}}, "HSE06 against r²SCAN": {"on_each_member's_sign": {"agree": 2, "disagree": 0}, "on_each_pair's_order": {"agree": 1, "disagree": 0}, "mean_difference": 0.22, "mean_absolute_difference_as_percent_of_the_mean_size": 0.6, "mean_absolute_difference_in_changes_between_members_as_percent_of_their_mean_size": 8.2}, "PBEsol against r²SCAN": {"on_each_member's_sign": {"agree": 2, "disagree": 0}, "on_each_pair's_order": {"agree": 1, "disagree": 0}, "mean_difference": -0.375, "mean_absolute_difference_as_percent_of_the_mean_size": 1.0, "mean_absolute_difference_in_changes_between_members_as_percent_of_their_mean_size": 7.2}}}, {"quantity": "N 1s binding energy from the clean face's vacuum level, in eV", "methods_and_checks": ["Plane-wave PAW DFT in VASP 6.6.1, as the difference of total energies with and without a core hole, corrected on a surface for the hole's periodic images. Each functional takes the same structure, which r²SCAN+rVV10 in our DFT code relaxed, mostly from a learned potential's proposal. Each element's binding energies are tied to one measured line, so the functionals' agreement on their size shows little, and it's their changes between members that test them. The runs have a frozen core, and on our test molecules r²SCAN's 2p shifts of Al, Si, P and S were on average 6 to 7% larger than all-electron PySCF's, by up to 0.6 eV, and some metals' were off by as large a share or more. A small shift whose initial- and final-state parts nearly cancel can be off by a larger one. A member with unlike atoms of an element gives the sort that its note names. Unless the quantity names an element, that atom can be of another element from one member to the next, as the one that binds comes first. Outside metals each face has its own zero, its vacuum level, so a change of binding energy between faces includes that of their potentials, and spectra wouldn't show it as it stands. Members can differ in their site and coverage, and their own records have the known errors."], "members": [{"member": "amorphous InGaZnO₄ with 6.9 OH per nm²", "note": "1s of N in C8H18N2W, bonded to C and W, and to Ga of the surface; its sort is unchecked against measurements", "r²SCAN": 402.41, "HSE06": 402.54, "PBEsol": 402.52}, {"member": "amorphous SiO₂ with 4.1 OH per nm²", "note": "1s of N in C8H18N2W, bonded to C and W; its sort is unchecked against measurements", "r²SCAN": 402.91, "HSE06": 403.03, "PBEsol": 403.05}], "agreement": {"margin": 0.1, "all methods": {"on_each_member's_sign": {"agree": 2, "disagree": 0}, "on_each_pair's_order": {"agree": 1, "disagree": 0}}, "HSE06 against r²SCAN": {"on_each_member's_sign": {"agree": 2, "disagree": 0}, "on_each_pair's_order": {"agree": 1, "disagree": 0}, "mean_difference": 0.125, "mean_absolute_difference_as_percent_of_the_mean_size": 0.0, "mean_absolute_difference_in_changes_between_members_as_percent_of_their_mean_size": 2.0}, "PBEsol against r²SCAN": {"on_each_member's_sign": {"agree": 2, "disagree": 0}, "on_each_pair's_order": {"agree": 1, "disagree": 0}, "mean_difference": 0.125, "mean_absolute_difference_as_percent_of_the_mean_size": 0.0, "mean_absolute_difference_in_changes_between_members_as_percent_of_their_mean_size": 6.0}}}, {"quantity": "C 1s binding energy from the clean face's vacuum level, in eV", "methods_and_checks": ["Plane-wave PAW DFT in VASP 6.6.1, as the difference of total energies with and without a core hole, corrected on a surface for the hole's periodic images. Each functional takes the same structure, which r²SCAN+rVV10 in our DFT code relaxed, mostly from a learned potential's proposal. Each element's binding energies are tied to one measured line, so the functionals' agreement on their size shows little, and it's their changes between members that test them. The runs have a frozen core, and on our test molecules r²SCAN's 2p shifts of Al, Si, P and S were on average 6 to 7% larger than all-electron PySCF's, by up to 0.6 eV, and some metals' were off by as large a share or more. A small shift whose initial- and final-state parts nearly cancel can be off by a larger one. A member with unlike atoms of an element gives the sort that its note names. Unless the quantity names an element, that atom can be of another element from one member to the next, as the one that binds comes first. Outside metals each face has its own zero, its vacuum level, so a change of binding energy between faces includes that of their potentials, and spectra wouldn't show it as it stands. Members can differ in their site and coverage, and their own records have the known errors."], "members": [{"member": "amorphous InGaZnO₄ with 6.9 OH per nm²", "note": "1s of C in C8H18N2W, bonded to N and 3 C; its sort is unchecked against measurements", "r²SCAN": 290.82, "HSE06": 290.96, "PBEsol": 290.84}, {"member": "amorphous SiO₂ with 4.1 OH per nm²", "note": "1s of C in C8H18N2W, bonded to N and 3 C; its sort is unchecked against measurements", "r²SCAN": 291.04, "HSE06": 291.13, "PBEsol": 291.1}], "agreement": {"margin": 0.1, "all methods": {"on_each_member's_sign": {"agree": 2, "disagree": 0}, "on_each_pair's_order": {"agree": 1, "disagree": 0}}, "HSE06 against r²SCAN": {"on_each_member's_sign": {"agree": 2, "disagree": 0}, "on_each_pair's_order": {"agree": 1, "disagree": 0}, "mean_difference": 0.115, "mean_absolute_difference_as_percent_of_the_mean_size": 0.0, "mean_absolute_difference_in_changes_between_members_as_percent_of_their_mean_size": 22.7}, "PBEsol against r²SCAN": {"on_each_member's_sign": {"agree": 2, "disagree": 0}, "on_each_pair's_order": {"agree": 1, "disagree": 0}, "mean_difference": 0.04, "mean_absolute_difference_as_percent_of_the_mean_size": 0.0, "mean_absolute_difference_in_changes_between_members_as_percent_of_their_mean_size": 18.2}}}, {"quantity": "shift from the substrate's own line, of a surface atom that the species has changed, in eV", "methods_and_checks": ["Plane-wave PAW DFT in VASP 6.6.1, as the difference of total energies with and without a core hole, corrected on a surface for the hole's periodic images. Each functional takes the same structure, which r²SCAN+rVV10 in our DFT code relaxed, mostly from a learned potential's proposal. Each element's binding energies are tied to one measured line, so the functionals' agreement on their size shows little, and it's their changes between members that test them. The runs have a frozen core, and on our test molecules r²SCAN's 2p shifts of Al, Si, P and S were on average 6 to 7% larger than all-electron PySCF's, by up to 0.6 eV, and some metals' were off by as large a share or more. A small shift whose initial- and final-state parts nearly cancel can be off by a larger one. A member with unlike atoms of an element gives the sort that its note names. Unless the quantity names an element, that atom can be of another element from one member to the next, as the one that binds comes first. Outside metals each face has its own zero, its vacuum level, so a change of binding energy between faces includes that of their potentials, and spectra wouldn't show it as it stands. Members can differ in their site and coverage, and their own records have the known errors."], "members": [{"member": "amorphous InGaZnO₄ with 6.9 OH per nm²", "note": "1s of surface O bonded to W of the species; its sort is unchecked against measurements", "r²SCAN": 0.2, "HSE06": 0.23, "PBEsol": 0.15}, {"member": "amorphous SiO₂ with 4.1 OH per nm²", "note": "1s of surface O bonded to Si, and to W of the species; the mean of 1 at -1.16 and 1 at -0.71 in r²SCAN; its sort is unchecked against measurements", "r²SCAN": -0.93, "HSE06": -0.89, "PBEsol": -0.84}], "agreement": {"margin": 0.1, "all methods": {"on_each_member's_sign": {"agree": 2, "disagree": 0}, "on_each_pair's_order": {"agree": 1, "disagree": 0}}, "HSE06 against r²SCAN": {"on_each_member's_sign": {"agree": 2, "disagree": 0}, "on_each_pair's_order": {"agree": 1, "disagree": 0}, "mean_difference": 0.035, "mean_absolute_difference_as_percent_of_the_mean_size": 6.2, "mean_absolute_difference_in_changes_between_members_as_percent_of_their_mean_size": 0.9}, "PBEsol against r²SCAN": {"on_each_member's_sign": {"agree": 2, "disagree": 0}, "on_each_pair's_order": {"agree": 1, "disagree": 0}, "mean_difference": 0.02, "mean_absolute_difference_as_percent_of_the_mean_size": 12.4, "mean_absolute_difference_in_changes_between_members_as_percent_of_their_mean_size": 12.4}}}]}